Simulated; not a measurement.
{"formula": "CrNbSe4", "space_group": "P2/m", "property": "one free layer's structure and bands, and the energy to peel it off the crystal", "method": {"name": "r²SCAN+rVV10", "program": "dft", "known_error": "Layers with moments or a Hubbard U are all but untested against measurement, and in our tests of r²SCAN+rVV10 on others its exfoliation energies lay within the wide scatter of measurements for three crystals and 35% under the one measurement for a fourth, and of gapless layers only graphene has been compared, whose work function it put 0.3 eV too low."}, "notes": ["The layer's values leave out spin–orbit coupling.", "The free layer keeps the order of spins that it has within the crystal, and no other was tried.", "r²SCAN can give a metal moments that the real one lacks, so the layer's may be false, and so may the bands that it has with them.", "The shortest contact between the crystal's layers is Se–Se.", "The layer was relaxed with about 14 Å of vacuum between its images, keeping its symmetry, and wasn't tested for distortions or unstable vibrations. Its cell is converged to about 0.3% by its stress, with any steps made between relaxations in fixed cells.", "The space group and the ground state are the bulk crystal's, as are the sizes of the errors in the later notes, though their warnings about the method hold for the layer too.", "The remaining notes are on the crystal's structure and ground state.", "Without a U, r²SCAN+rVV10 can turn an insulating sulfide or selenide with moments into a metal, as r²SCAN did GaV₄S₈ in our tests, though most such metals had no gap in HSE06 either.", "r²SCAN+rVV10 can give a metal moments that are too large, or that the real one lacks, and can choose the wrong order."], "caution": "Some of these results are doubtful; see the notes after them.", "values": {"exfoliation_energy_meV_per_Å2": 20.4, "exfoliation_energy_meV_per_atom": 72, "exfoliation_energy_from_a_better_stacking_meV_per_Å2": 21.8, "layer_band_gap_eV": 0.0, "layer_states_at_fermi_level_per_eV_per_atom": 0.13, "layer_work_function_eV": 5.54, "layer_magnetic_order": "antiferromagnetic", "layer_thickness_between_outermost_nuclei_Å": 3.18, "layer_strain_when_freed_percent": 0.0, "layer_spacing_in_the_crystal_Å": 6.34, "shortest_contact_between_layers_Å": 3.76}, "structure": {"free_layer": {"layer_group_in_its_standard_setting": "p2/m11", "cell": {"a": 6.049, "b": 6.993, "gamma": 90.0}, "columns": ["element", "x", "y", "height_Å", "moment_within_its_sphere_μB"], "atoms": [["Cr", 0.5, 0.25, 0.0, -2.7], ["Cr", 0.5, 0.75, 0.0, 2.7], ["Nb", 0.0, 0.0, 0.0, 0.0], ["Nb", 0.0, 0.5, 0.0, 0.0], ["Se", 0.1766, 0.25, -1.588, 0.02], ["Se", 0.1766, 0.75, -1.588, -0.02], ["Se", 0.661, 0.0, -1.542, 0.0], ["Se", 0.661, 0.5, -1.542, 0.0], ["Se", 0.3391, 0.0, 1.542, 0.0], ["Se", 0.3391, 0.5, 1.542, 0.0], ["Se", 0.8234, 0.25, 1.588, 0.02], ["Se", 0.8234, 0.75, 1.588, -0.02]], "relaxed_in": "r²SCAN+rVV10"}, "bulk_crystal": {"cell": {"a": 6.049, "b": 3.497, "c": 6.617, "beta": 106.63}, "sites": [["Cr", "1a", 0, 0, 0], ["Nb", "1e", 0.5, 0.5, 0], ["Se", "2m", 0.2455, 0, 0.7496], ["Se", "2n", 0.2372, 0.5, 0.2433]], "relaxed_in": "r²SCAN+rVV10", "starting_structure": "a calculated one from the Alexandria database"}}, "ground_state": {"method": "r²SCAN+rVV10", "program": "dft", "energy_above_hull_meV_per_atom": 34, "magnetic_order": "antiferromagnetic"}, "notes_on_the_results": {"notes": ["By an estimate from runs of rigid layers, the crystal would gain 1.4 meV/Å² by sliding its layers to another stacking.", "The cell given is the layer's magnetic one, with 2 times the area of its chemical cell.", "Another pattern of opposed spins may be lower in the crystal."]}, "run_times": {"this_property": ["r²SCAN+rVV10 single point, 11 runs (12 atoms, spin-polarised): from 17 s (72 k-points, cell with vacuum) to 2.3 min (792 k-points) on 16 vCPUs, summing to 12 min.", "r²SCAN+rVV10 relaxation in a fixed cell, 3 runs (12 atoms, 72 k-points, spin-polarised, cell with vacuum, 4 steps): 32 to 49 s each on 16 vCPUs (Intel Xeon), summing to 2.0 min.", "r²SCAN+rVV10 single point with band energies (12 atoms, 72 k-points, bands at 106 k-points, spin-polarised, cell with vacuum): 72 s on 16 vCPUs (Intel Xeon).", "Together these used 4.1 vCPU-hours."]}}